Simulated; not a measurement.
{"formula": "Bi2Cu(SeO3)4", "space_group": "P2_1/c", "property": "relaxed structure and formation energy", "method": {"name": "r²SCAN+U (U = 3 eV on Cu)", "program": "dft", "known_error": "On oxides, oxysalts and halides of mono- and divalent Cu in our tests, each left out of the fit of its elements' energies, it missed measured formation enthalpies by 0.02 eV per atom on average. Its competing phases and elements may have used one too. Put on one zero, their energies agreed within 0.13 meV per atom in nine of ten, but about one magnetic run in fifty ended in another state."}, "notes": ["A learned potential took the relaxation's first steps, and DFT finished it. No distortion of lower symmetry was looked for, except any that an order of spins or orbitals brings, so the crystal may be unstable against one.", "The values with spin–orbit coupling rest on a further run, with no atom moved and the spins started along c. All the others leave it out. In our tests on four compounds of Pb, formation energies lay 0.12 eV per atom below measured enthalpies on average without the coupling, and 0.03 below with it.", "The hull is built from a list of measured and predicted phases of these elements, in the same method. Most of those were relaxed by a learned potential and then loosely by DFT, which in a few left the potential's cell as it was.", "The energies of the metals with a U, and of O₂, F₂ and Cl₂, each have a shift that is fitted to measured formation enthalpies.", "A label such as Se1 counts that element's sites, in the structure's order.", "In our tests on ten oxides and oxychlorides of divalent Cu, the gap in r²SCAN with a U missed measured ones by 0.4 eV on average, and was from 1.0 too narrow to 0.4 too wide.", "r²SCAN+U can choose the wrong magnetic order, or give one to a crystal that really has none.", "Where Cu is beyond divalent, the gap and the moments can be false: r²SCAN with a U gave both to LaCuO₃, whose films are paramagnetic metals (Wang et al., arXiv:2504.07369, 2025)."], "caution": "Some of these results are doubtful; see the notes after them.", "structure": {"cell": {"a": 4.453, "b": 15.989, "c": 8.169, "beta": 95.11}, "sites": [["Bi", "4e", 0.495, 0.2272, 0.9615], ["Cu", "2a", 0, 0, 0], ["Se", "4e", 0.0237, 0.6284, 0.8692], ["Se", "4e", 0.4506, 0.5699, 0.2542], ["O", "4e", 0.0547, 0.2207, 0.5292], ["O", "4e", 0.0785, 0.1472, 0.8308], ["O", "4e", 0.2071, 0.0248, 0.2168], ["O", "4e", 0.3311, 0.571, 0.4461], ["O", "4e", 0.4018, 0.6509, 0.8802], ["O", "4e", 0.4604, 0.1758, 0.2425]], "relaxed_in": "r²SCAN+U (U = 3 eV on Cu)", "before_relaxation": {"source": "a calculated one from the Materials Project", "space_group": "P2_1/c", "cell": {"a": 4.393, "b": 15.868, "c": 8.215, "beta": 95.2}, "sites": [["Bi", "4e", 0.4992, 0.2276, 0.9596], ["Cu", "2a", 0, 0, 0], ["Se", "4e", 0.026, 0.6264, 0.8705], ["Se", "4e", 0.4472, 0.5709, 0.2551], ["O", "4e", 0.046, 0.2194, 0.5237], ["O", "4e", 0.0666, 0.149, 0.8288], ["O", "4e", 0.2054, 0.0243, 0.2165], ["O", "4e", 0.3309, 0.5717, 0.4481], ["O", "4e", 0.4134, 0.6475, 0.8885], ["O", "4e", 0.4603, 0.1776, 0.2394]]}}, "values": {"formation_energy_eV_per_atom": -1.079, "energy_above_hull_meV_per_atom": 0, "band_gap_eV": 2.24, "gap_is_direct": false, "least_direct_gap_eV": 2.55, "density_g_per_cm3": 5.67, "volume_Å3_per_atom": 15.24, "magnetic_order": "ferromagnetic", "kind_of_order_is_decided_in_this_method": false, "net_moment_μB_per_formula_unit": 1.0, "formation_energy_with_spin_orbit_eV_per_atom": -1.021, "band_gap_with_spin_orbit_eV": 2.21, "dimensions_of_bonding": 3, "is_polar": false, "nearest_neighbours_Å": {"Se–O": 1.68, "Cu–O": 1.94, "Bi–O": 2.24}, "neighbours": {"Bi": "7 O at 2.24 to 2.70 Å [2 more O at 3.12 to 3.17 Å]", "Cu": "6 O (2 at 1.94, 2 at 1.96 and 2 at 2.77 Å) [CuO₄ square; 2 more O at 3.18 Å]", "Se1 and Se2": "3 O at 1.68 to 1.74 Å [SeO₃ trigonal pyramid]", "O1": "1 Se at 1.74 Å and 2 Bi at 2.24 and 2.64 Å", "O2": "1 Se at 1.68 Å, 1 Bi at 2.42 Å (Se–O–Bi 131°) and 1 Cu at 2.77 Å", "O3": "1 Se at 1.68 Å and 1 Cu at 1.96 Å (Se–O–Cu 124°)", "O4": "1 Se at 1.70 Å, 1 Cu at 1.94 Å (Se–O–Cu 121°) and 1 Bi at 2.70 Å", "O5": "1 Se at 1.72 Å and 1 Bi at 2.36 Å (Se–O–Bi 110°)", "O6": "1 Se at 1.74 Å and 2 Bi at 2.36 and 2.46 Å"}, "lowest_mixture_of_other_formulas": [{"formula": "Bi2(SeO3)3", "space_group": "P2_1/c", "share_of_atoms": 0.737, "formation_energy_eV_per_atom": -1.148, "structure_is_from": "the Materials Project"}, {"formula": "CuSeO3", "space_group": "Pbca", "share_of_atoms": 0.263, "formation_energy_eV_per_atom": -0.882, "structure_is_from": "the Materials Project"}], "energy_above_that_mixture_meV_per_atom": -1}, "notes_on_the_results": {"notes": ["Another state ties with parallel spins, which are shown by convention.", "The formation energy is relative to rhombohedral Bi, Cu's fitted energy, trigonal Se and O₂'s fitted energy.", "Another structure of this formula, one from the Materials Project in space group P2_1/c too, is level with the crystal, and its volume is about 2% larger.", "The magnetic order is undecided, since the lowest states are too close to rank with confidence.", "The gap depends on the order: in r²SCAN+U and on the same k-points, another state, with opposed spins and no net moment, has a gap that is 0.11 eV wider.", "Occupations of the d shells' natural orbitals, out of 1 for each spin, with U = 3 eV on Cu: Cu, majority 1.00 × 2, 0.99 × 3 and minority 1.00 × 2, 0.99, 0.98, 0.32.", "The electrons with a U may settle in several states, and this is the lowest that a search found in this cell.", "The band gap runs from the top of the valence bands at a point near k = (0.15, 0, 0.25) in the majority spin to the bottom of the conduction bands at Γ in the other. The least direct gap within one spin lies at a point near k = (0.12, 0, 0.22). Here k is in the reciprocal axes of the conventional cell."]}, "run_times": {"relaxation_and_ground_state": ["The learned potential PET-MAD, first guess at the structure, which DFT may not use (38 atoms): 17 s on 4 vCPUs (AMD EPYC).", "r²SCAN+U single point, 17 runs (spin-polarised): from 12 s (38 atoms, 12 k-points) to 63 s (76 atoms, 18 k-points, light settings) on 16 vCPUs (AMD EPYC), summing to 8.7 min.", "r²SCAN+U single point, 3 runs (38 atoms, light settings): from 19 s (16 k-points) to 28 s (10 k-points, spin-polarised) on 4 vCPUs (AMD EPYC), summing to 70 s.", "r²SCAN+U search for the lowest filling of the orbitals, 2 runs (38 atoms, 6 k-points, spin-polarised, light settings): 34 to 91 s each on 4 vCPUs (AMD EPYC).", "r²SCAN+U relaxation (38 atoms, 16 k-points, spin-polarised, 7 steps): 40 s on 16 vCPUs (AMD EPYC).", "r²SCAN+U single point with band energies, 3 runs (38 atoms, 72 k-points, spin-polarised): from 51 s (bands at 10 k-points) to 84 s (bands at 57 k-points) on 16 vCPUs (AMD EPYC), summing to 3.4 min.", "r²SCAN+U+SOC single point with band energies (38 atoms, 12 k-points, bands at 21 k-points): 9.0 min on 16 vCPUs (AMD EPYC).", "Together these used 6.0 vCPU-hours."]}}